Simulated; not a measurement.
{"formula": "Cu3BrCl3", "space_group": "P6_3/m", "property": "magnetocrystalline anisotropy and orbital moments", "method": {"name": "r²SCAN with spin–orbit coupling, by second variation with a local stand-in for r²SCAN's exchange–correlation kernel in the spins' response", "program": "dft", "known_error": "On 20 ferromagnetic metals in our tests, given their measured structures and orders, it had the measured easy direction for 15 and the anisotropy constant within a factor of two for 10, but another order can reverse its sign."}, "notes": ["These values belong to the calculated collinear order, which may well not be the real one, and another order would have others.", "The finest k-mesh has 1,280 points, with 186 empty bands and a smearing of 0.1 eV.", "The remaining notes are on the crystal's structure and ground state.", "r²SCAN+U+rVV10 can choose the wrong magnetic order, or give one to a crystal that really has none."], "caution": "The crystal's structure or ground state is in some doubt; see the notes after the results.", "structure": {"cell": {"a": 10.17, "c": 3.797}, "sites": [["Cu", "6h", 0.162, 0.3969, 0.25], ["Br", "2c", "1/3", "2/3", 0.25], ["Cl", "6h", 0.3247, 0.3006, 0.25]], "relaxed_in": "r²SCAN+U+rVV10 (U = 3 eV on Cu)", "starting_structure": "a calculated one from the Alexandria database"}, "values": {"anisotropy_constant_MJ_per_m3": null}, "ground_state": {"method": "r²SCAN+U+rVV10", "program": "dft", "energy_above_hull_meV_per_atom": 51, "magnetic_order": "ferromagnetic", "kind_of_order_is_decided_in_this_method": false}, "notes_on_the_results": {"notes": ["None of the figures below is given as a value, since it is an oxide or a halide that comes out as a metal, which is often false and then spoils the anisotropy.", "Spin–orbit coupling is added to the collinear state by second variation. In r²SCAN the spin moments within atomic spheres are Cu 0.14, Br 0.03, Cl 0.03 μB. This calculation leaves out the U, so its moments and gap differ from the ground state's.", "The spins come out lying in the plane at right angles to c. Along c they cost 0.0015 meV per magnetic atom more, so K = −0.0043 MJ/m³, to within about 0.0153 from the k-points and their smearing.", "Orbital moments within atomic spheres, in second variation, with the spins along c and then along a, and positive where parallel to the atom's spin: Cu 0.019 and 0.027; Br 0.000 and 0.004; Cl 0.000 and −0.002 μB.", "The remaining notes are on the crystal's structure and ground state.", "The magnetic order is undecided, since a rougher run with opposed spins, which are slight within the atomic spheres, ended near or below parallel spins and wasn't followed up.", "The crystal comes out as a metal with its U, which suits insulators: a U favours moments, and an order of charges or orbitals that would open a gap can be missed."]}, "run_times": {"this_property": ["r²SCAN single point with force-theorem magnetic anisotropy, 2 runs (14 atoms, 160 k-points, spin-polarised): 88 s and 4.1 min (1,280-point k-mesh for the non-self-consistent bands) on 16 vCPUs (Intel Xeon).", "pymatgen, Ewald sums of magnetic dipoles: 1 s on 4 vCPUs (AMD EPYC).", "Together these used 90 vCPU-minutes."]}}